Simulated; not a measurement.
{"formula": "PrBO3", "space_group": "Pnma", "property": "Bader charges", "method": {"name": "r²SCAN, with Bader's analysis of the density", "program": "our DFT code", "known_error": "In our tests on ten compounds of lanthanides with 4f in the core, our DFT code's charge on the lanthanide was 0.03 to 0.08 e higher than VASP's, and no other element's differed by more."}, "notes": ["A Bader charge is not an oxidation state: in a salt it's usually smaller, and in an alloy it also counts how the atoms share the space.", "Our own script averages the atoms' charges, and gives any maximum of the density on a bond between two like atoms of a non-metal or metalloid to those atoms.", "The remaining notes are on the crystal's structure and ground state.", "Pr is calculated as trivalent, with its 4f electrons held in the core, so their moment and levels are left out. Its PAW file is pslibrary's, regenerated with an added f projector that was set by agreement with VASP.", "Pr's filled 4f level can really lie above the anions' bands, and narrow the gap greatly.", "The gap in r²SCAN is usually too narrow, unless a real 4f level lies inside it."], "caution": "The crystal's structure or ground state is in some doubt; see the notes after the results.", "structure": {"cell": {"a": 5.799, "b": 5.074, "c": 8.178}, "sites": [["Pr", "4c", 0.2428, 0.25, 0.0846], ["B", "4c", 0.0837, 0.25, 0.7384], ["O", "4c", 0.0992, 0.25, 0.5717], ["O", "8d", 0.0878, 0.0167, 0.8234]], "relaxed_in": "r²SCAN", "starting_structure": "a calculated one from the Materials Project"}, "values": {"mean_charges_e": {"Pr": 2.32, "B": 2.4, "O": -1.57}, "mean_basin_volumes_Å3": {"Pr": 16.6, "B": 1.5, "O": 14.0}}, "ground_state": {"method": "r²SCAN", "program": "our DFT code", "energy_above_hull_meV_per_atom": 0, "magnetic_order_without_4f_moments": "none"}, "notes_on_the_results": {"notes": ["The remaining notes are on the crystal's structure and ground state.", "Only estimates put some other structures of this formula higher, so one may still be lower. They rest on stored DFT results in VASP's r²SCAN, shifted by a fit to the scale of our DFT code's r²SCAN. Only the shift depends on structures that a learned potential relaxed."]}, "run_times": {"this_property": ["Our DFT code, r²SCAN single point with Bader charges (20 atoms, 180 k-points): 46 s on 4 vCPUs (AMD EPYC)."]}}